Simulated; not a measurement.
{"material": "Pt₃Sn(111) on YOF(0001) (rhombohedral oxyfluoride structure)", "family": "metal films on oxides and halides", "design": {"metal": "Pt3Sn(111)", "substrate": "YOF(0001)"}, "interface": "Pt₃Sn(111) on YOF(0001) (rhombohedral oxyfluoride structure)", "metal_structure": "L1₂", "model": "A clean film on a clean face, at 0 K. It is strained to a common cell with at least six of its atoms to a layer, and never to a smaller one or a multiple of that, even where the two lattices match, so it usually meets the face at many different sites. The work of adhesion is the work to part them, or twice the metal's surface energy if that is less. The contact angle follows from it by the Young–Dupré equation.", "method": "r²SCAN+rVV10 with PAW at 450 eV, in the DFT code. The learned potential PET-MAD searched for the face's reconstruction and the film's placing, and DFT relaxed the lowest that it found, with the ceramic's lower half held and the film's outer layers rigid. There is no dipole correction. Each material's crystal and surface energy, and an insulator's band edges, were calculated once beforehand, and aren't among this design's timed runs.", "check_against_measurements": {"summary": "The work of adhesion was compared with published wetting, mostly read at second hand (Harding 1970, Ogino 1973, Li 1992, Gladkikh 2015, and others). Nearly all is of liquid drops, whose works were divided by 0.78, the median ratio of the liquids' measured tensions to the calculated surface energies. On 46 pairs, changes were 0.73 J/m² off, against 0.84 for predicting none, but changes of substrate alone were no better than predicting none, and Fe, Co and Ni on silica came out about 1 J/m² too low. So the least change is supported only for a change of metal. A single contact angle, fitted to all pairs, does better, at 0.60. Pairs that reacted in the laboratory were left out, though some are allowed here, such as Ti on MgO. The angle was not scored, and the height and the barrier are unchecked. Three pairs that were found later, on Y₂O₃ and BaTiO₃, were missed by 0.4 to 0.6 J/m², and leave those figures nearly as they are. Only 16 of the listed crystals were compared, so the rest are unchecked, as are films of Sb, Bi and compounds.", "properties": {"work of adhesion": {"bar": "missed, with an error in a change of 0.73 J/m² where at most 0.45 was allowed, and 73% of signs right where 80% were needed", "least_change_taken_as_resolved": "0.8 J/m²"}}, "failed": {"a work of adhesion's change between two substrates": "an error in a change of 0.68 J/m², against a bar of 0.45 and 0.60 for predicting no change"}}, "warnings": ["The film is perfectly ordered, and none of its elements is let gather at a face. Its contact angle is only formal."], "work_of_adhesion_J_per_m2": 0.46, "work_to_part_J_per_m2": 0.46, "work_to_part_before_sides_relax_J_per_m2": 0.5, "work_to_part_by_PET_MAD_J_per_m2": 0.14, "given_back_as_sides_relax_J_per_m2": {"film": 0.01, "ceramic": 0.03}, "contact_angle_degrees": 137, "metal_surface_energy_J_per_m2": 1.71, "ceramic_surface_energy_mean_of_both_faces_J_per_m2": 0.68, "first_layer_above_highest_ceramic_atom_angstrom": 2.59, "first_layer_to_nearest_ceramic_atom": {"Pt–F": {"least_angstrom": 3.01, "mean_angstrom": 3.18, "film_atoms": 9, "film_atoms_near_the_least": 7, "near_means_within_angstrom": 0.35}, "Pt–Y": {"least_angstrom": 3.98, "mean_angstrom": 4.09, "film_atoms": 9, "film_atoms_near_the_least": 9, "near_means_within_angstrom": 0.35}, "Pt–O": {"least_angstrom": 4.48, "mean_angstrom": 4.64, "film_atoms": 9, "film_atoms_near_the_least": 9, "near_means_within_angstrom": 0.35}, "Sn–F": {"least_angstrom": 2.35, "mean_angstrom": 3.07, "film_atoms": 3, "film_atoms_near_the_least": 1, "near_means_within_angstrom": 0.35}, "Sn–Y": {"least_angstrom": 3.85, "mean_angstrom": 4.1, "film_atoms": 3, "film_atoms_near_the_least": 2, "near_means_within_angstrom": 0.35}, "Sn–O": {"least_angstrom": 4.34, "mean_angstrom": 4.6, "film_atoms": 3, "film_atoms_near_the_least": 2, "near_means_within_angstrom": 0.35}}, "in_the_top_angstrom_of_a_cell_of_the_bare_face": "1 F", "area_angstrom2": 86.9, "film_principal_strains": [0.0199, 0.0199], "angle_as_laid_between_film_shortest_in_plane_bond_and_face_shortest_repeat_degrees": 10.9, "k_mesh": [3, 3, 1], "electron_barrier_with_HSE06_edges_eV": 3.82, "ceramic_HSE06_gap_on_its_mesh_eV": 6.66, "barrier_range_over_the_middle_atoms_eV": 0.11, "barrier_definition": "The bulk's HSE06 conduction edge, lined up on the electrostatic potential at the slab's middle atoms, less the slab's r²SCAN+rVV10 Fermi level. The range is the span of those atoms' line-ups. That span is between single sites of a thin, relaxed slab, and isn't the mean's error. In 173 test designs the innermost atoms alone moved the mean by at most about 0.25 eV.", "bulk_HSE06_and_r2SCAN_edges_seconds_on_16_CPUs": 13, "crystals": ["YOF is indexed in R-3m, with a = 3.786 Å, c = 18.834 Å, as DFT relaxed it. It started from the Crystallography Open Database's entry 2106385, which PET-MAD relaxed first.", "Pt₃Sn is indexed in Pm-3m, with a = 4.010 Å, as DFT relaxed it. It started from the Crystallography Open Database's entry 1523555, which PET-MAD relaxed first."], "structure_relaxed_by_PET_MAD": {"cell_angstrom": [[-1.893, 9.836, 0.0], [-7.572, -6.558, 0.0], [0.0, 0.0, 31.916]], "elements": ["F", "F", "F", "F", "F", "F", "F", "Y", "Y", "Y", "Y", "Y", "Y", "Y", "O", "O", "O", "O", "O", "O", "O", "O", "O", "O", "O", "O", "O", "O", "Y", "Y", "Y", "Y", "Y", "Y", "Y", "F", "F", "F", "F", "F", "F", "F", "F", "F", "F", "F", "F", "F", "F", "Y", "Y", "Y", "Y", "Y", "Y", "Y", "O", "O", "O", "O", "O", "O", "O", "O", "O", "O", "O", "O", "O", "O", "Y", "Y", "Y", "Y", "Y", "Y", "Y", "F", "F", "F", "F", "F", "F", "F", "Pt", "Pt", "Pt", "Pt", "Pt", "Pt", "Pt", "Pt", "Pt", "Sn", "Sn", "Sn", "Pt", "Pt", "Pt", "Pt", "Pt", "Pt", "Pt", "Pt", "Pt", "Sn", "Sn", "Sn", "Pt", "Pt", "Pt", "Pt", "Pt", "Pt", "Pt", "Pt", "Pt", "Sn", "Sn", "Sn", "Pt", "Pt", "Pt", "Pt", "Pt", "Pt", "Pt", "Pt", "Pt", "Sn", "Sn", "Sn"], "positions_angstrom": [[-7.573, -0.001, 5.5], [-5.68, 3.278, 5.5], [-3.787, 6.556, 5.5], [-5.68, -3.28, 5.5], [-3.787, -0.001, 5.5], [-1.894, 3.278, 5.5], [-1.894, 9.835, 5.5], [-5.68, 1.092, 6.562], [-3.786, 4.37, 6.562], [-1.894, 7.649, 6.562], [-3.786, -2.187, 6.562], [-1.894, 1.092, 6.562], [-7.572, -2.187, 6.562], [-7.572, 4.37, 6.562], [-3.787, 2.185, 7.126], [-1.894, 5.464, 7.126], [-7.573, 2.185, 7.126], [-1.894, -1.094, 7.126], [-7.573, -4.373, 7.126], [-5.68, -1.094, 7.126], [-5.68, 5.464, 7.126], [-5.679, 1.092, 8.813], [-3.786, 4.371, 8.813], [-1.893, 7.65, 8.813], [-3.786, -2.187, 8.813], [-1.893, 1.092, 8.813], [-7.572, -2.187, 8.813], [-7.572, 4.371, 8.813], [-3.786, 2.185, 9.375], [-1.893, 5.464, 9.375], [-7.572, 2.185, 9.375], [-1.893, -1.094, 9.375], [-7.572, -4.372, 9.375], [-5.679, -1.094, 9.375], [-5.679, 5.464, 9.375], [-7.572, 0.0, 10.426], [-5.679, 3.279, 10.426], [-3.786, 6.558, 10.426], [-5.679, -3.279, 10.426], [-3.786, 0.0, 10.426], [-1.893, 3.279, 10.426], [0.0, 0.0, 10.426], [-3.786, 2.185, 11.83], [-1.886, 5.468, 11.83], [-7.572, 2.196, 11.835], [-1.886, -1.092, 11.835], [-7.574, -4.371, 11.834], [-5.677, -1.091, 11.838], [-5.68, 5.47, 11.83], [-7.566, -0.002, 12.88], [-5.687, 3.287, 12.86], [-3.776, 6.565, 12.861], [-5.677, -3.268, 12.881], [-3.79, 0.002, 12.879], [-1.89, 3.273, 12.863], [-1.891, 9.84, 12.883], [-5.68, 1.103, 13.443], [-3.784, 4.374, 13.425], [-1.878, 7.65, 13.452], [-3.776, -2.186, 13.445], [-1.899, 1.087, 13.451], [-7.577, -2.189, 13.447], [-7.574, 4.391, 13.453], [-7.546, -0.014, 15.158], [-5.683, 3.29, 15.123], [-3.774, 6.561, 15.126], [-5.674, -3.242, 15.162], [-3.806, -0.006, 15.151], [-1.894, 3.275, 15.128], [-1.889, 9.841, 15.143], [-5.678, 1.13, 15.702], [-3.787, 4.374, 15.658], [-1.882, 7.65, 15.712], [-3.753, -2.196, 15.704], [-1.9, 1.091, 15.713], [-7.599, -2.199, 15.711], [-7.569, 4.388, 15.713], [-3.79, 2.202, 16.759], [-1.902, 5.463, 16.762], [-7.578, 2.193, 16.76], [-1.882, -1.082, 16.756], [-7.572, -4.377, 16.76], [-5.66, -1.07, 16.903], [-5.663, 5.462, 16.759], [-7.374, 1.09, 19.596], [-13.083, 0.08, 19.612], [-11.193, 5.484, 19.612], [-10.249, 0.78, 19.616], [-8.367, 6.262, 19.61], [-14.083, 5.143, 19.598], [-10.385, 8.276, 19.615], [-6.654, 3.951, 19.609], [-12.357, 2.843, 19.595], [-9.361, 3.402, 19.439], [-7.474, 8.853, 19.251], [-11.252, -2.047, 19.479], [-8.149, 4.526, 21.852], [-13.817, 3.428, 21.852], [-10.04, -0.936, 21.848], [-10.935, 3.884, 21.841], [-9.038, 9.375, 21.853], [-12.83, -1.569, 21.844], [-8.984, 1.797, 21.844], [-7.115, 7.258, 21.852], [-12.779, 6.162, 21.844], [-9.992, 6.686, 21.786], [-6.197, 2.314, 21.77], [-11.886, 1.221, 21.779], [-10.62, 2.314, 24.101], [-8.727, 7.778, 24.101], [-12.513, -3.151, 24.101], [-7.781, 2.86, 24.101], [-13.46, 1.767, 24.101], [-11.567, 7.232, 24.101], [-9.674, 5.046, 24.101], [-7.781, 10.511, 24.101], [-11.567, -0.418, 24.101], [-8.727, 0.128, 24.101], [-6.834, 5.593, 24.101], [-12.513, 4.5, 24.101], [-7.465, 1.221, 26.416], [-13.144, 0.128, 26.416], [-11.251, 5.592, 26.416], [-10.305, 0.674, 26.416], [-8.412, 6.139, 26.416], [-14.091, 5.046, 26.416], [-10.305, 8.325, 26.416], [-6.519, 3.953, 26.416], [-12.198, 2.86, 26.416], [-9.358, 3.407, 26.416], [-7.465, 8.871, 26.416], [-11.251, -2.058, 26.416]]}, "structure_relaxed_by_DFT": {"cell_angstrom": [[-1.893, 9.836, 0.0], [-7.572, -6.558, 0.0], [0.0, 0.0, 31.916]], "elements": ["F", "F", "F", "F", "F", "F", "F", "Y", "Y", "Y", "Y", "Y", "Y", "Y", "O", "O", "O", "O", "O", "O", "O", "O", "O", "O", "O", "O", "O", "O", "Y", "Y", "Y", "Y", "Y", "Y", "Y", "F", "F", "F", "F", "F", "F", "F", "F", "F", "F", "F", "F", "F", "F", "Y", "Y", "Y", "Y", "Y", "Y", "Y", "O", "O", "O", "O", "O", "O", "O", "O", "O", "O", "O", "O", "O", "O", "Y", "Y", "Y", "Y", "Y", "Y", "Y", "F", "F", "F", "F", "F", "F", "F", "Pt", "Pt", "Pt", "Pt", "Pt", "Pt", "Pt", "Pt", "Pt", "Sn", "Sn", "Sn", "Pt", "Pt", "Pt", "Pt", "Pt", "Pt", "Pt", "Pt", "Pt", "Sn", "Sn", "Sn", "Pt", "Pt", "Pt", "Pt", "Pt", "Pt", "Pt", "Pt", "Pt", "Sn", "Sn", "Sn", "Pt", "Pt", "Pt", "Pt", "Pt", "Pt", "Pt", "Pt", "Pt", "Sn", "Sn", "Sn"], "positions_angstrom": [[-7.573, -0.001, 5.5], [-5.68, 3.278, 5.5], [-3.787, 6.556, 5.5], [-5.68, -3.28, 5.5], [-3.787, -0.001, 5.5], [-1.894, 3.278, 5.5], [-1.894, 9.835, 5.5], [-5.68, 1.092, 6.562], [-3.786, 4.37, 6.562], [-1.894, 7.649, 6.562], [-3.786, -2.187, 6.562], [-1.894, 1.092, 6.562], [-7.572, -2.187, 6.562], [-7.572, 4.37, 6.562], [-3.787, 2.185, 7.126], [-1.894, 5.464, 7.126], [-7.573, 2.185, 7.126], [-1.894, -1.094, 7.126], [-7.573, -4.373, 7.126], [-5.68, -1.094, 7.126], [-5.68, 5.464, 7.126], [-5.679, 1.092, 8.813], [-3.786, 4.371, 8.813], [-1.893, 7.65, 8.813], [-3.786, -2.187, 8.813], [-1.893, 1.092, 8.813], [-7.572, -2.187, 8.813], [-7.572, 4.371, 8.813], [-3.786, 2.185, 9.375], [-1.893, 5.464, 9.375], [-7.572, 2.185, 9.375], [-1.893, -1.094, 9.375], [-7.572, -4.372, 9.375], [-5.679, -1.094, 9.375], [-5.679, 5.464, 9.375], [-7.572, 0.0, 10.426], [-5.679, 3.279, 10.426], [-3.786, 6.558, 10.426], [-5.679, -3.279, 10.426], [-3.786, 0.0, 10.426], [-1.893, 3.279, 10.426], [0.0, 0.0, 10.426], [-3.789, 2.182, 11.792], [-1.887, 5.464, 11.793], [-7.573, 2.194, 11.799], [-1.886, -1.095, 11.799], [-7.576, -4.375, 11.799], [-5.68, -1.093, 11.802], [-5.681, 5.47, 11.792], [-7.563, -0.008, 12.854], [-5.686, 3.284, 12.828], [-3.778, 6.562, 12.83], [-5.677, -3.265, 12.854], [-3.796, -0.003, 12.85], [-1.891, 3.271, 12.83], [-1.891, 9.836, 12.846], [-5.683, 1.103, 13.408], [-3.786, 4.371, 13.388], [-1.874, 7.641, 13.413], [-3.776, -2.188, 13.409], [-1.906, 1.083, 13.41], [-7.579, -2.192, 13.413], [-7.572, 4.395, 13.413], [-7.537, -0.027, 15.123], [-5.685, 3.284, 15.076], [-3.777, 6.559, 15.076], [-5.676, -3.231, 15.124], [-3.822, -0.014, 15.111], [-1.895, 3.273, 15.079], [-1.889, 9.835, 15.079], [-5.681, 1.133, 15.666], [-3.788, 4.371, 15.62], [-1.88, 7.646, 15.661], [-3.746, -2.199, 15.668], [-1.903, 1.084, 15.655], [-7.606, -2.21, 15.677], [-7.571, 4.387, 15.658], [-3.781, 2.201, 16.67], [-1.917, 5.46, 16.672], [-7.598, 2.194, 16.672], [-1.872, -1.071, 16.659], [-7.569, -4.407, 16.664], [-5.652, -1.064, 16.9], [-5.662, 5.453, 16.666], [-7.356, 1.086, 19.506], [-13.069, 0.077, 19.543], [-11.171, 5.507, 19.546], [-10.276, 0.788, 19.546], [-8.373, 6.267, 19.52], [-14.089, 5.148, 19.536], [-10.385, 8.266, 19.543], [-6.652, 3.913, 19.544], [-12.365, 2.83, 19.511], [-9.368, 3.4, 19.421], [-7.476, 8.845, 19.244], [-11.253, -2.05, 19.464], [-8.15, 4.545, 21.776], [-13.812, 3.43, 21.773], [-10.031, -0.922, 21.78], [-10.955, 3.873, 21.766], [-9.05, 9.377, 21.775], [-12.855, -1.572, 21.781], [-8.971, 1.784, 21.767], [-7.116, 7.249, 21.775], [-12.774, 6.142, 21.783], [-9.986, 6.689, 21.728], [-6.202, 2.299, 21.716], [-11.897, 1.22, 21.723], [-10.623, 2.312, 24.025], [-8.73, 7.776, 24.025], [-12.516, -3.153, 24.025], [-7.784, 2.858, 24.026], [-13.463, 1.765, 24.026], [-11.57, 7.23, 24.026], [-9.677, 5.044, 24.026], [-7.784, 10.509, 24.026], [-11.57, -0.421, 24.026], [-8.73, 0.126, 24.026], [-6.837, 5.59, 24.026], [-12.516, 4.498, 24.026], [-7.468, 1.219, 26.34], [-13.147, 0.126, 26.34], [-11.254, 5.59, 26.34], [-10.308, 0.672, 26.34], [-8.415, 6.137, 26.34], [-14.094, 5.044, 26.34], [-10.308, 8.323, 26.34], [-6.522, 3.951, 26.34], [-12.201, 2.858, 26.34], [-9.361, 3.405, 26.34], [-7.468, 8.869, 26.34], [-11.254, -2.06, 26.34]]}, "run_times": ["search of a film's placings with PET-MAD (132 atoms): 81 s on 16 vCPUs (AMD EPYC).", "r²SCAN+rVV10 relaxation of a slab, 5 runs (48 to 132 atoms): 55 to 524 s each on 16 vCPUs (AMD EPYC).", "r²SCAN+rVV10 levels of a slab (132 atoms): 96 s on 16 vCPUs (AMD EPYC)."]}